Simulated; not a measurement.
{"formula": "Bi3Te2S", "space_group": "P-3m1", "property": "pair of antisites", "of": {"defect": "Bi and Te on each other's sites", "charge": 0}, "method": {"name": "r²SCAN+rVV10 supercell, relaxed in a fixed cell", "program": "dft", "known_error": "It wasn't checked against measurement; in seven tests a larger cell changed it by up to 0.34 eV, and may change it by more where the two atoms aren't neighbours or leave their sites."}, "notes": ["Two nearby atoms of unlike elements, from among Bi and Te, were exchanged in a supercell of 84 atoms that repeats every 11.4 Å, and all atoms were relaxed in the fixed cell.", "An element's sites are numbered in the order in which the structure lists them.", "The values leave out spin–orbit coupling.", "The remaining notes are on the crystal's structure and ground state.", "The ground state's two gaps alone don't show whether spin–orbit coupling has inverted the bands."], "caution": "The crystal's structure or ground state is in some doubt; see the notes after the results.", "values": {"energy_to_exchange_two_nearby_atoms_eV": 0.11}, "structure": {"cell": {"a": 4.317, "c": 24.045}, "sites": [["Bi", "2c", 0, 0, 0.1038], ["Bi", "2d", "1/3", "2/3", 0.2764], ["Bi", "2d", "1/3", "2/3", 0.5354], ["Te", "2c", 0, 0, 0.3502], ["Te", "2d", "1/3", "2/3", 0.8092], ["S", "2d", "1/3", "2/3", 0.0529]], "relaxed_in": "r²SCAN+rVV10", "starting_structure": "a calculated one from the Materials Project"}, "ground_state": {"method": "r²SCAN+rVV10", "program": "dft", "energy_above_hull_meV_per_atom": 53, "magnetic_order": "none"}, "notes_on_the_results": {"notes": ["The cheapest pair is Bi3–Te1 (3.71 Å), whose exchange takes 0.11 eV.", "The mean distance to the atoms that were nearest to each site goes from 3.02 to 2.97 Å with Te on Bi3's site (3 Bi) and from 3.06 to 3.06 Å with Bi on Te1's site (3 Bi).", "A learned potential (PET-OMat) gave DFT its first guesses, and found no other low minimum by pushing the atoms around this pair, leaving aside any in which it goes back. Also relaxed: Bi3–Te2 (6.58 Å), 0.44 eV higher; Bi2–Te1 (3.06 Å), 1.16 eV higher. Further pairs were relaxed only with that potential, which puts Bi1–Te1 (5.92 Å), Bi2–Te2 (3.23 Å) and Bi1–Te2 (3.25 Å) higher, though it can misrank them.", "The remaining notes are on the crystal's structure and ground state.", "Another structure of this formula, one built by analogy with a form of Bi₃Te₂Se, in space group P-3m1 too but with its atoms arranged differently, lies 48 meV per atom below the crystal.", "The ground state's bands, in r²SCAN+rVV10, touch or overlap only slightly, and that functional can close a real gap."]}, "run_times": {"this_property": ["The learned potential PET-OMat, relaxations of a supercell with an antisite pair (84 atoms, 6 defect positions): 33 s on 16 vCPUs (AMD EPYC).", "r²SCAN+rVV10 relaxation in a fixed cell, 4 runs (84 atoms, 4 k-points): from 60 s (6 steps) to 85 s (7 steps) on 16 vCPUs (AMD EPYC), summing to 5.0 min.", "r²SCAN+rVV10 single point, 8 runs: from 24 s (12 atoms, 168 k-points) to 3.3 min (84 atoms, 24 k-points) on 16 vCPUs (AMD EPYC), summing to 12 min.", "r²SCAN+rVV10 single point (12 atoms, 28 k-points): 11 s on 4 vCPUs (AMD EPYC).", "Together these used 4.7 vCPU-hours.", "Its runs, timed or not, include those on the perfect crystal."]}}